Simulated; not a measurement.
{"formula": "AgAl2O2(PO4)", "space_group": "C2/c", "property": "orbital make-up of the electronic states", "method": {"name": "r²SCAN, with Löwdin's projections of the states", "program": "our DFT code", "known_error": "In our tests on 61 crystals, our DFT code and VASP agreed within 0.05 eV on a centre and 1 point on a share nine times in ten, but another choice of orbitals often changes a share by 10 to 60% of itself, and typically moves a centre by 0.1 eV, or by 0.3 for an early metal's d and 0.7 for a metal's p."}, "notes": ["Our DFT code projects the states on free atoms' orbitals, made orthogonal by Löwdin's method, and our own script averages over energy, so counts and shares are approximate.", "A shell's centre is the mean energy of the middle 80% of its filled states, over all its element's atoms, and its marks are the means around their 10% and 90% points. Its count includes its share of the bonds, so a formally empty shell has one too.", "What a shell has below the lowest energy that is counted, as in the 2s bands of N, O and F, is left out, so its count can be short.", "Energies are from the valence-band top, and states are counted down to −12 eV. A shell may have gaps between its marks, so its centre is a mean and needn't be a level. Weight in a distant band can pull a mark far out, and the centre too.", "The shares of the highest filled and the lowest empty state are means over any states that are degenerate with them. Those within 0.3 eV can differ, since a flatter band nearby can outweigh that state.", "The remaining notes are on the crystal's structure and ground state.", "r²SCAN puts Cu's and Ag's filled d levels too high, so such a compound's gap is typically 0.8 to 1.5 eV too narrow, and can close."], "caution": "Some of these results are doubtful; see the notes after them.", "values": {"filled_shells": {"Ag 4d": {"electrons_per_atom": 9.9, "centre_eV": -1.17, "lower_mark_eV": -2.8, "upper_mark_eV": -0.3}, "Al 3p": {"electrons_per_atom": 0.7, "centre_eV": -4.71, "lower_mark_eV": -8.0, "upper_mark_eV": -2.0}, "P 3p": {"electrons_per_atom": 1.1, "centre_eV": -6.51, "lower_mark_eV": -7.9, "upper_mark_eV": -3.5}, "O 2p": {"electrons_per_atom": 5.1, "centre_eV": -3.58, "lower_mark_eV": -7.3, "upper_mark_eV": -1.0}}, "shares_within_0.3_eV_of_the_valence_band_top_percent": {"Ag 4d": 58, "O 2p": 39, "the rest": 2}, "shares_within_0.3_eV_of_the_conduction_band_bottom_percent": {"O 2p": 6, "Al 3p": 3, "Ag 4d": 1, "the rest": 91}, "shares_of_the_highest_filled_state_percent": {"Ag 4d": 58, "O 2p": 39, "the rest": 3}, "shares_of_the_lowest_empty_state_percent": {"O 2p": 4, "Ag 4d": 1, "Al 3p": 1, "the rest": 95}}, "structure": {"cell": {"a": 8.446, "b": 10.859, "c": 5.694, "beta": 113.92}, "sites": [["Ag", "4e", 0, 0.1016, 0.25], ["Al", "8f", 0.1278, 0.4224, 0.1531], ["P", "4e", 0, 0.8032, 0.25], ["O", "8f", 0.0831, 0.2733, 0.9942], ["O", "8f", 0.1242, 0.4486, 0.4607], ["O", "8f", 0.1344, 0.1106, 0.7147]], "relaxed_in": "r²SCAN", "starting_structure": "a calculated one from the Alexandria database"}, "ground_state": {"method": "r²SCAN", "program": "our DFT code", "energy_above_hull_meV_per_atom": 78, "magnetic_order": "none"}, "notes_on_the_results": {"notes": ["The rest of the states lies in shells that aren't named, such as most elements' outer s, or in no orbital, as between the atoms. At the conduction-band bottom it is so large that the named shells are a poor description. Most metals' empty p shells aren't projected on, so their neighbours' counts and shares take in part of that weight."]}, "run_times": {"this_property": ["Our DFT code, r²SCAN single point with density of states (20 atoms, 80 k-points, 891-point k-mesh for the density of states): 30 s on 16 vCPUs (AMD EPYC)."]}}